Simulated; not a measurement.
{"material": "amorphous B₅₉Si₄₁ oxide", "nominal_atomic_percent": {"B": 21.81, "O": 63.03, "Si": 15.16}, "how_its_cells_were_made": "The learned potential PET-MAD-S 1.6 cooled 6 melts of about 100 atoms (starting temperature 4100 to 4500 K) at 110 to 120 K/ps, with its pressure corrected to DFT's, to 45% of their starting temperature, and then to 300 K in a few ps. VASP, in r²SCAN+rVV10 without spin, then relaxed each glass's atoms and volume at 0 K. Springs kept the hot anions from pairing. So fast a quench leaves more disorder than a real glass has, and the composition may really crystallise or unmix.", "caution": "Some of these results are doubtful; see the notes after them.", "cells": 6, "density": {"method": "The volume that VASP's r²SCAN+rVV10 gave after the learned potential's quench.", "known_error": "It was 4% from the measured density (root mean square) in 45 oxide glasses and dense films.", "g_per_cm3": 2.0}, "thermal_conductivity": {"method": "Calculated by the harmonic theory of Allen and Feldman, in r²SCAN+rVV10 without spin, by our plane-wave PAW DFT code. That relaxed each cell's atoms again at its volume, to 0.003 eV/Å, and found its force constants by perturbation theory, at 500 eV and Γ. They were interpolated to 4×4×4 wavevectors, with the long-ranged forces of the Born charges. A mode's diffusivity sums its couplings to the others by the heat flux, and we gave that sum's delta function a Gaussian's standard deviation of 1.8 to 1.9 meV, which is four spacings of the lower half of the modes. The modes have Bose–Einstein statistics, and the structure is frozen at every temperature. Anharmonicity, the long free paths of sound waves, any electrons' heat and a film's interfaces are left out.", "known_error": "It usually reads low, and it failed its check on films. For about 55 bulk oxide glasses at room temperature, it gave a median 0.8 of the measured value, and 0.65 to 1.1 for eight in ten. About a quarter of those were measured as diffusivities, which we multiplied by our own heat capacities. For 19 oxide and nitride films the median was 0.8 too, but that range was 0.5 to 1.6, and it predicted the changes between one laboratory's films no better than assuming none. In–Zn and In–Ga–Zn oxides read 0.45 to 0.75, and no oxide of Hf or Zr could be checked. Other temperatures are nearly unchecked, and the cold values can be much lower still, as Si₃N₄'s was at 100 K.", "numerical_tests": "In tests on three to fourteen oxide cells each, other k-points, a higher cutoff or HSE06 moved the value at 300 K by under 2%. Twice the atoms moved Al₂O₃'s by 2%, and SiO₂'s by −1 ± 8%. VASP's force constants, with our own sum, agreed within 3% in two cells.", "cautions": ["Some of these results are doubtful; see the notes after them."], "at_300_k_w_per_m_k": 0.663, "its_standard_error_over_the_cells": 0.03, "by_cell_at_300_k_w_per_m_k": {"1": 0.62, "2": 0.775, "3": 0.679, "4": 0.659, "5": 0.665, "6": 0.577}, "thermal_diffusivity_at_300_k_mm2_per_s": 0.41, "by_temperature_w_per_m_k": {"100 K": 0.336, "150 K": 0.452, "200 K": 0.539, "250 K": 0.608, "300 K": 0.663, "400 K": 0.745, "500 K": 0.803, "600 K": 0.845}, "notes_on_the_results": {"cautions": ["In cells 2, 4 and 6, some interpolated modes away from Γ are imaginary, and are left out."]}}, "minimum_thermal_conductivity": {"method": "Cahill and Pohl's formula, for comparison, with the speeds of sound from Voigt's averages of VASP's r²SCAN+rVV10 elastic constants. For those a learned potential proposed how the ions follow a strain.", "known_error": "For about 75 oxides and nitrides, the value at 300 K was a median 1.0 times the measured one, and 0.7 to 1.6 for eight in ten. Such cells' Young's moduli average about a fifth under the measured ones, so the speeds are probably a tenth low.", "longitudinal_and_transverse_speeds_km_per_s": [4.39, 2.5], "at_300_k_w_per_m_k": 0.83, "at_high_temperature_w_per_m_k": 0.9}, "thermodynamics": {"method": "Our harmonic sums over the same r²SCAN+rVV10 modes of our DFT code, at constant volume.", "known_error": "They weren't checked against measurements. They leave out anharmonicity, expansion, the glass transition and the configurational entropy.", "heat_capacity_j_per_g_k": {"100 K": 0.31, "150 K": 0.459, "200 K": 0.591, "250 K": 0.707, "300 K": 0.809, "400 K": 0.974, "500 K": 1.1, "600 K": 1.18}, "vibrational_entropy_at_300_k_j_per_k_and_mole_of_atoms": 13.9, "zero_point_energy_mev_per_atom": 119.0}, "vibrations": {"method": "Our sums over the same harmonic r²SCAN+rVV10 modes and Allen–Feldman diffusivities of our DFT code, with the cells pooled. A participation ratio is 1 where all atoms share a mode's energy equally.", "known_error": "They weren't checked against measurements. In four cells of various glasses, VASP's wavenumbers agreed within about 5 cm⁻¹ (root mean square). So small a cell describes the lowest band poorly, and overstates a localised mode's participation ratio.", "columns": ["per cent of the modes", "their mean diffusivity in mm²/s", "per cent of the conductivity at 300 K", "their mean participation ratio at Γ", "per cent of the infrared intensity at Γ, by the Born charges of every cell"], "by_wavenumber_per_cm": {"0 to 100": [8.2, 0.668, 24.6, 0.41, 0.0], "100 to 200": [10.6, 0.503, 23.0, 0.38, 0.1], "200 to 300": [9.0, 0.434, 15.6, 0.4, 0.3], "300 to 400": [9.0, 0.42, 13.6, 0.42, 1.9], "400 to 500": [8.8, 0.307, 8.4, 0.4, 3.7], "500 to 600": [6.6, 0.236, 4.1, 0.35, 3.0], "600 to 700": [8.8, 0.23, 4.2, 0.23, 3.8], "700 to 800": [5.8, 0.292, 2.9, 0.3, 2.8], "800 to 900": [4.0, 0.193, 1.0, 0.26, 2.8], "900 to 1000": [5.1, 0.146, 0.8, 0.21, 6.9], "1000 to 1100": [4.1, 0.129, 0.4, 0.14, 11.3], "1100 to 1200": [5.2, 0.139, 0.4, 0.16, 11.5], "1200 to 1300": [3.0, 0.101, 0.1, 0.11, 12.8], "1300 to 1400": [5.8, 0.275, 0.5, 0.18, 27.8], "1400 to 1500": [4.7, 0.386, 0.4, 0.19, 8.9], "1500 to 1600": [1.1, 0.213, 0.0, 0.12, 1.6], "1600 to 1700": [0.1, 0.055, 0.0, 0.02, 0.2], "2000 to 2100": [0.2, 0.006, 0.0, 0.02, 0.4]}}, "dielectric_response": {"method": "Perturbation theory in r²SCAN+rVV10 by our DFT code, on a shifted 2×2×2 mesh, with the ions' part from the harmonic modes at Γ. One soft mode can dominate that part in a cell, so these are medians over every cell.", "known_error": "These weren't themselves checked against measurements. In 356 oxide cells both constants were a median 2% above those of a method in VASP, whose static constant erred by about 25% against measured oxides. That one was 1.6 to 1.8 times too high for five of nine films with much La or Zr, and only 0.4 to 0.6 of the four highest measured constants, those of Nb₂O₅, SrTa₂O₆, LaLuO₃ and a bismuth borate.", "electronic_dielectric_constant": 2.13, "static_dielectric_constant": 3.54, "mean_born_charges_e": {"B": 2.2, "O": -1.54, "Si": 3.25}}, "notes_on_the_results": {"caution": ["In these cells, as last relaxed in r²SCAN+rVV10 by our DFT code, boron has only two neighbours within 2 Å at 3 of 132 sites. The learned potential's fast quench often leaves such atoms, which a real glass needn't have. In r²SCAN+rVV10, cells with them typically have a harmonic mode at 1,800 to 2,100 cm⁻¹, which cells without them lack."]}, "run_times": ["r²SCAN+rVV10 relaxation, perturbation theory with a field and Allen–Feldman sums in our DFT code, 6 runs (100 to 103 atoms): 346 to 542 s each on 16 vCPUs (AMD EPYC)."]}